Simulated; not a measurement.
{"formula": "HfS2", "space_group": "R-3m", "property": "vacancy", "of": {"defect": "S vacancy", "site": ["S", "6c", 0, 0, 0.2106], "charge": 0}, "method": {"name": "r²SCAN+rVV10 supercell, relaxed in a fixed cell", "program": "dft", "known_error": "In 25 pure metals the vacancy's energy was 0.3 eV from the measured one on average and up to 1.1 eV off, and five vacancies other than O's in compounds with a gap were 0.2 to 1.1 eV too low; no alloy or metallic compound was checked, and of magnetic compounds only two oxides, whose O vacancies were 0.3 and 0.9 eV too high."}, "notes": ["It is in a supercell of 72 atoms that repeats every 12.6 Å.", "In the compound the chemical potential of S is at most its element's, and wherever it is lower, the vacancy costs less by as much.", "This functional tends to spread electrons that may really be localised, with a distortion and a deep level, and no starting structure was made to localise a single one.", "Only the neutral defect was calculated, though in a crystal with a gap a charged one may cost less.", "An element's sites are numbered in the order in which the structure lists them.", "The values leave out spin–orbit coupling.", "The remaining notes are on the crystal's structure and ground state.", "The gap in r²SCAN+rVV10 is typically 20 to 30% too narrow, by our tests."], "caution": "Some of these results are doubtful; see the notes after them.", "structure": {"cell": {"a": 3.632, "c": 35.655}, "sites": [["Hf", "6c", 0, 0, 0.0824], ["S", "6c", 0, 0, 0.2106], ["S", "6c", 0, 0, 0.3755]], "relaxed_in": "r²SCAN+rVV10", "starting_structure": "a calculated one from the Alexandria database"}, "values": {"formation_energy_with_its_atom_put_in_its_element_eV": 4.05, "the_same_with_no_atom_moved_eV": 4.58, "element_as": "orthorhombic S₈ (space group Fddd)", "change_of_net_moment_muB": 0.0}, "ground_state": {"method": "r²SCAN+rVV10", "program": "dft", "energy_above_hull_meV_per_atom": 0, "magnetic_order": "none"}, "notes_on_the_results": {"notes": ["Of the sites that DFT relaxed, the cheapest is S1.", "Relaxing moves the nearest atoms: 3 Hf by 0.34 Å outwards.", "The crystal's gap in r²SCAN+rVV10 is 1.29 eV, and the vacancy leaves 2.0 electrons in the conduction band or near it. Electrons or holes crowd the band of so small a cell, and an estimate of that, 0.06 eV, has been taken off the energy. Even so, the vacancy's energy can lie 0.5 eV from a lone one's.", "A learned potential (PET-OMat) gave DFT its first guesses, and found no other low minimum by pushing the atoms around this vacancy. From the undistorted crystal, DFT reached the same energy. Also relaxed: S2, 0.01 eV higher (its largest move is Hf's 0.38 Å and its highest filled level lies about 1.3 eV above the valence band)."]}, "run_times": {"this_property": ["The learned potential PET-OMat, relaxations of a supercell with a vacancy (71 atoms, 2 defect positions): 47 s on 16 vCPUs (AMD EPYC).", "r²SCAN+rVV10 relaxation in a fixed cell, 5 runs (8 k-points): from 57 s (71 atoms, 4 steps) to 3.0 min (71 atoms, 12 steps) on 16 vCPUs (AMD EPYC), summing to 8.3 min.", "r²SCAN+rVV10 single point, 12 runs (71 atoms): from 35 s (8 k-points) to 95 s (8 k-points, spin-polarised) on 16 vCPUs (AMD EPYC), summing to 14 min.", "r²SCAN+rVV10 single point, 2 runs (6 atoms): 10 s (96 k-points) and 19 s (144 k-points) on 4 vCPUs (AMD EPYC).", "Together these used 6.2 vCPU-hours.", "Its runs, timed or not, include those on the perfect crystal, but not any shared ones behind its element's energy."]}}